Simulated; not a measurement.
{"formula": "LaIr2AlB", "space_group": "Cmcm", "property": "orbital make-up of the electronic states", "method": {"name": "r²SCAN, with Löwdin's projections of the states", "program": "our DFT code", "known_error": "In our tests on 61 crystals, our DFT code and VASP agreed within 0.05 eV on a centre and 1 point on a share nine times in ten, but another choice of orbitals often changes a share by 10 to 60% of itself, and typically moves a centre by 0.1 eV, or by 0.3 for an early metal's d and 0.7 for a metal's p."}, "notes": ["Our DFT code projects the states on free atoms' orbitals, made orthogonal by Löwdin's method, and our own script averages over energy, so counts and shares are approximate.", "A shell's centre is the mean energy of the middle 80% of its filled states, over all its element's atoms, and its marks are the means around their 10% and 90% points. Its count includes its share of the bonds, so a formally empty shell has one too.", "Energies are from the Fermi level, and states are counted down to −12 eV, or −17 for La 5d, Al 3p and B 2p. A shell may have gaps between its marks, so its centre is a mean and needn't be a level. Weight in a distant band can pull a mark far out, and the centre too.", "Densities of states are of both spins, and are converged to about 5%, except beside narrow peaks and in dips. Those at the Fermi level are averaged over about 0.1 eV, so beside a steep edge they take in its tail.", "The rest of the states lies in shells that aren't named, such as most elements' outer s, or in no orbital, as between the atoms. Most metals' empty p shells aren't projected on, so their neighbours' counts and shares take in part of that weight.", "The d shell of La is wide enough to take in part of the neighbours' states, so its weight in the filled states and at the Fermi level can be too high.", "The f shell of La is empty in the free atom, so its count is mixed in from other states, and its weight in the filled states and at the Fermi level depends much on the projection.", "These states are calculated without spin–orbit coupling, which would split Ir 5d."], "values": {"filled_shells": {"La 5d": {"electrons_per_atom": 2.1, "centre_eV": -2.84, "lower_mark_eV": -7.3, "upper_mark_eV": -0.3}, "La 4f": {"electrons_per_atom": 0.2, "centre_eV": -2.12, "lower_mark_eV": -5.5, "upper_mark_eV": -0.3}, "Ir 5d": {"electrons_per_atom": 8.0, "centre_eV": -3.06, "lower_mark_eV": -5.1, "upper_mark_eV": -1.0}, "Al 3p": {"electrons_per_atom": 2.2, "centre_eV": -3.2, "lower_mark_eV": -7.3, "upper_mark_eV": -0.5}, "B 2p": {"electrons_per_atom": 2.3, "centre_eV": -3.55, "lower_mark_eV": -7.3, "upper_mark_eV": -1.1}}, "states_at_the_fermi_level_per_eV_per_atom": 0.51, "mean_states_per_eV_per_atom_in_ranges_from_the_fermi_level": {"−1.5 to 0 eV": 0.65, "−0.3 to 0 eV": 0.57, "0 to 0.3 eV": 0.44, "0 to 1.5 eV": 0.34}, "shares_at_the_fermi_level_percent": {"Ir 5d": 34, "La 5d": 22, "Al 3p": 16, "B 2p": 11, "La 4f": 3, "the rest": 14}, "states_at_the_fermi_level_per_eV_per_atom_of_its_element": {"La 5d": 0.57, "La 4f": 0.077, "Ir 5d": 0.43, "Al 3p": 0.41, "B 2p": 0.27}}, "structure": {"cell": {"a": 4.179, "b": 11.352, "c": 7.292}, "sites": [["La", "4c", 0, 0.4406, 0.25], ["Ir", "8f", 0, 0.1659, 0.0592], ["Al", "4c", 0, 0.7229, 0.25], ["B", "4a", 0, 0, 0]], "relaxed_in": "r²SCAN", "starting_structure": "a calculated one from the Alexandria database"}, "ground_state": {"method": "r²SCAN", "program": "our DFT code", "energy_above_hull_meV_per_atom": 80, "magnetic_order": "none"}, "notes_on_the_results": {"notes": ["Within 1.5 eV of the Fermi level the density of states, per eV and atom and averaged over about 0.1 eV, is highest (1.02) at the lower end of that range. Within 1.5 eV of the Fermi level it is lowest (0.21) at +1.30 eV."]}, "run_times": {"this_property": ["Our DFT code, r²SCAN single point with density of states (10 atoms, 405 k-points, 2,601-point k-mesh for the density of states): 35 s on 16 vCPUs (AMD EPYC)."]}}